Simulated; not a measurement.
{"material": "amorphous SiO₂/largely crystalline HfO₂ with an oxide layer of 50% Al and 50% La", "family": "dipole layers between amorphous silica and largely crystalline hafnia", "design": {"dopant": "Al", "codopant": "La", "share": 50}, "added_cations_1e14_per_cm2": {"Al": 3.63, "La": 3.63}, "method": "Learned potentials made this structure. NEP89 quenched the two films, and PET-MAD relaxed them, and then, with every mass set to 25 u, melted the middle of the stack at 5000 K, held it at 3200 K for 4.5 ps, cooled it to 1400 K in 9 ps and then to 100 K, and relaxed it. r²SCAN at 500 eV (PAW, Γ point, dipole correction) then relaxed it for up to 12 steps, towards 0.12 eV/Å. Atoms tagged 0 stayed where the potentials put them, and those tagged 2 moved as one body. The undoped stacks' and crystalline oxides' values were calculated beforehand in the DFT code, with the same PAW files. A threshold shift is the vacuum step of a blank, which is the same stack with a layer of HfO₂, less this stack's.", "check_against_measurements": "This method missed its check: for six elements, differences between mean shifts were 0.32 V off, where 0.25 was allowed and predicting no change gives 0.44. That supports a large change's direction, and not its size. The other quantities are unchecked. Measured with Al alone, in other stacks: +40 mV for each 10¹⁴/cm² (Suarez-Segovia et al., IEEE Electron Device Letters), and +0.12 V for 0.56 nm of its oxide (Zheng et al., IEEE Transactions on Electron Devices, 2022).", "limits": "There is no silicon channel, gate metal or fixed charge, and the layer was put at the interface by hand. The potentials have no explicit long-range electrostatics. PET-MAD's energies favour large dipoles more than r²SCAN's do, so it probably exaggerates differences between layers. The slab's free faces can set its gap. The melt's height is fixed by an assumed volume for each oxide, which the added thickness mostly repeats.", "note": "This is one small glass. Its step scatters from glass to glass by 0.6 to 1.2 V, depending on the layer, so only the mean of many is a prediction. A state's shares are as the DFT code divides it among the atoms, and another division would give other shares.", "zero_of_the_shifts": "The blank only adds HfO₂ to HfO₂, which should shift nothing, yet its vacuum step lies 0.26 ± 0.05 V from that of the stack with no layer, for an unknown cause. So the zero of these shifts is unsure by about that much, and those from the blank were mostly more negative than the measured ones.", "threshold_shift_of_all_cells_V": {"mean": -0.405, "standard_error": 0.08, "cells": 128, "mean_from_the_stack_with_no_layer": -0.14}, "r2SCAN": {"vacuum_step_hafnia_less_silica_eV": -1.302, "slab_gap_eV": 4.321, "highest_filled_state_shares": {"Si": 0.0, "O": 0.95, "Hf": 0.05, "La": 0.0, "Al": 0.0}, "lowest_empty_state_shares": {"Si": 0.0, "O": 0.38, "Hf": 0.62, "La": 0.0, "Al": 0.0}, "threshold_shift_V": -0.241, "largest_force_left_eV_per_angstrom": 0.084, "dopants": {"Al": {"effective_coordination_number": 4.3, "oxygen_bond_angstrom": 1.793, "share_of_its_oxygens_on_Si": 0.47, "share_of_its_oxygens_on_Hf": 0.65}, "La": {"effective_coordination_number": 5.11, "oxygen_bond_angstrom": 2.41, "share_of_its_oxygens_on_Si": 0.5, "share_of_its_oxygens_on_Hf": 0.6}}, "Si_O_Si_bridges": 40, "oxygens_on_one_Si": 16, "O_O_bonds": 0}, "structure_from_the_learned_potentials": {"cell_angstrom": [10.5, 10.5, 29.0], "elements": "Si O Si Si Si O O O O Si O O Si O O O O O Si O O Si O O Si Si O Si O Si O O O O Si O O Si O Si O O O Si Si O Si Si Si O Si O O O Si O O O O O O O O Si O O O O O Si O O Hf O Hf O O O O O O Hf O O O Hf Hf O Hf O O Hf Hf Hf O O Hf O Hf O O Hf Hf Hf O Hf O O O Hf O O Hf Hf Hf O O O O O O Hf O O Hf O O O O O O O O O O Hf O O Hf Hf O O O O La O O O La Al O O O O O La Al O O Al Al O O La", "tags": "00001001110001000001110011011001110110111000011011000011100110111100100022121212221221212222211121112112212222112212212112211122222111111211111111111111111111111111", "positions_angstrom": [[8.664, 9.329, 6.372], [10.185, 8.838, 6.311], [7.684, 6.596, 6.225], [7.259, 2.282, 8.651], [5.361, 8.14, 13.525], [2.057, 10.131, 6.293], [5.978, 1.662, 7.857], [2.834, 6.097, 11.846], [9.613, 2.091, 14.141], [2.757, 2.382, 9.258], [9.453, 3.037, 5.378], [3.985, 9.291, 7.768], [4.941, 5.082, 6.398], [10.098, 10.377, 9.749], [10.035, 4.465, 7.627], [1.264, 8.725, 8.356], [8.048, 9.364, 7.892], [1.68, 3.224, 8.424], [7.469, 8.053, 8.691], [3.818, 0.862, 12.116], [3.726, 7.294, 9.795], [5.26, 3.538, 16.622], [6.226, 5.941, 5.882], [8.746, 0.332, 5.761], [5.256, 4.313, 9.29], [4.224, 6.435, 11.097], [8.416, 2.32, 7.535], [9.032, 0.683, 10.686], [4.187, 3.133, 9.392], [5.539, 1.998, 6.311], [4.389, 0.881, 6.041], [8.36, 4.015, 12.654], [8.563, 10.096, 11.817], [7.783, 1.28, 9.826], [3.386, 0.126, 7.082], [2.206, 2.285, 10.782], [0.436, 5.034, 9.999], [2.026, 5.938, 6.245], [6.525, 9.117, 12.879], [3.393, 10.003, 11.322], [6.777, 3.712, 9.247], [6.88, 1.986, 5.388], [7.811, 8.13, 5.623], [4.512, 8.522, 9.069], [0.859, 4.606, 8.541], [3.283, 3.556, 12.893], [2.745, 2.123, 12.331], [1.22, 8.806, 6.735], [9.578, 2.942, 12.756], [5.163, 5.22, 10.625], [9.922, 4.499, 5.998], [8.8, 5.603, 5.603], [1.813, 5.718, 7.846], [5.887, 7.891, 8.55], [7.808, 8.65, 11.922], [8.401, 7.402, 12.717], [5.111, 7.182, 12.224], [4.932, 5.23, 8.001], [3.539, 5.602, 5.78], [2.093, 10.171, 10.365], [1.716, 1.584, 13.451], [0.9, 5.006, 5.482], [4.634, 9.583, 10.328], [0.843, 9.319, 9.808], [7.775, 8.11, 10.307], [5.631, 7.083, 14.733], [4.967, 3.49, 6.087], [1.839, 7.519, 5.992], [0.579, 8.068, 10.832], [8.409, 1.913, 5.964], [7.998, 6.759, 7.839], [3.024, 1.074, 8.326], [6.355, 5.131, 22.096], [7.467, 3.381, 21.806], [4.828, 10.397, 19.535], [10.188, 10.379, 21.608], [0.411, 3.926, 12.84], [7.797, 1.632, 23.62], [9.656, 1.952, 11.468], [4.988, 1.628, 23.572], [10.187, 3.374, 21.604], [3.691, 10.378, 23.195], [0.82, 1.487, 16.117], [2.219, 10.378, 21.803], [7.468, 10.383, 21.806], [2.066, 8.413, 17.802], [1.103, 1.628, 22.085], [1.333, 3.416, 17.987], [1.105, 8.628, 22.088], [2.547, 8.629, 23.618], [2.546, 1.631, 23.611], [8.943, 3.378, 23.193], [1.105, 5.127, 22.086], [2.09, 5.016, 13.657], [8.129, 5.25, 16.179], [5.499, 5.124, 16.424], [6.356, 8.632, 22.094], [5.947, 7.151, 17.645], [10.177, 6.651, 19.409], [6.171, 5.484, 19.774], [4.939, 10.381, 21.612], [4.854, 6.976, 19.46], [2.181, 5.004, 17.02], [8.942, 10.381, 23.195], [7.799, 5.13, 23.622], [10.486, 3.39, 19.499], [10.241, 1.629, 23.564], [4.989, 5.13, 23.571], [2.217, 6.878, 21.804], [6.353, 1.632, 22.095], [0.571, 8.515, 19.781], [9.148, 1.877, 19.153], [3.691, 6.878, 23.196], [3.689, 3.378, 23.195], [10.357, 0.021, 19.5], [10.186, 6.877, 21.604], [4.989, 8.628, 23.568], [3.527, 8.682, 19.256], [2.546, 5.128, 23.617], [1.234, 10.311, 18.05], [3.722, 8.285, 16.566], [8.945, 6.879, 23.196], [7.799, 8.635, 23.622], [0.968, 1.631, 20.022], [2.444, 1.61, 17.387], [9.052, 4.776, 18.978], [4.938, 6.879, 21.611], [10.241, 5.127, 23.561], [4.938, 3.379, 21.612], [2.218, 3.38, 21.8], [10.241, 8.624, 23.564], [5.734, 2.837, 15.252], [3.552, 6.14, 18.046], [6.128, 8.617, 19.87], [3.684, 3.335, 17.0], [7.264, 8.74, 17.801], [0.916, 5.169, 20.016], [7.467, 6.882, 21.811], [7.407, 1.542, 18.277], [7.338, 5.399, 17.989], [7.638, 9.117, 15.935], [8.789, 10.011, 18.333], [3.586, 0.575, 16.054], [8.45, 7.187, 18.486], [7.011, 5.021, 14.396], [7.916, 1.28, 16.359], [6.406, 3.287, 17.81], [6.28, 1.323, 19.962], [6.038, 0.471, 15.248], [0.788, 2.453, 14.671], [0.862, 6.602, 13.197], [0.941, 6.66, 17.726], [6.016, 10.439, 17.787], [2.89, 8.832, 12.322], [1.349, 4.037, 15.3], [9.76, 10.359, 15.842], [4.593, 6.717, 16.275], [4.439, 9.29, 14.221], [3.486, 1.133, 18.959], [1.758, 7.566, 12.05], [3.117, 9.489, 15.387], [1.459, 9.069, 15.825], [3.112, 5.845, 15.344], [9.677, 5.841, 11.577]]}, "structure_after_r2SCAN": {"cell_angstrom": [10.5, 10.5, 29.0], "elements": "Si O Si Si Si O O O O Si O O Si O O O O O Si O O Si O O Si Si O Si O Si O O O O Si O O Si O Si O O O Si Si O Si Si Si O Si O O O Si O O O O O O O O Si O O O O O Si O O Hf O Hf O O O O O O Hf O O O Hf Hf O Hf O O Hf Hf Hf O O Hf O Hf O O Hf Hf Hf O Hf O O O Hf O O Hf Hf Hf O O O O O O Hf O O Hf O O O O O O O O O O Hf O O Hf Hf O O O O La O O O La Al O O O O O La Al O O Al Al O O La", "tags": "00001001110001000001110011011001110110111000011011000011100110111100100022121212221221212222211121112112212222112212212112211122222111111211111111111111111111111111", "positions_angstrom": [[8.664, 9.329, 6.372], [10.185, 8.838, 6.311], [7.684, 6.596, 6.225], [7.259, 2.282, 8.651], [5.563, 7.691, 13.378], [2.057, 10.131, 6.293], [5.978, 1.662, 7.857], [2.873, 6.052, 11.828], [9.45, 2.255, 13.886], [2.764, 2.375, 9.231], [9.453, 3.037, 5.378], [3.985, 9.291, 7.768], [4.941, 5.082, 6.398], [10.064, 10.263, 9.744], [10.035, 4.465, 7.627], [1.264, 8.725, 8.356], [8.048, 9.364, 7.892], [1.68, 3.224, 8.424], [7.469, 8.053, 8.691], [3.81, 0.777, 12.149], [3.694, 7.254, 9.7], [5.231, 2.917, 16.392], [6.226, 5.941, 5.882], [8.746, 0.332, 5.761], [5.256, 4.261, 9.242], [4.196, 6.363, 10.97], [8.416, 2.32, 7.535], [9.046, 0.702, 10.59], [4.213, 3.072, 9.322], [5.539, 1.998, 6.311], [4.389, 0.881, 6.041], [8.351, 4.007, 12.24], [8.422, 10.28, 11.777], [7.757, 1.263, 9.789], [3.386, 0.126, 7.082], [2.232, 2.225, 10.733], [0.46, 5.07, 9.986], [2.026, 5.938, 6.245], [6.708, 8.799, 12.905], [3.363, 9.929, 11.36], [6.794, 3.72, 9.214], [6.88, 1.986, 5.388], [7.811, 8.13, 5.623], [4.512, 8.522, 9.069], [0.859, 4.606, 8.541], [3.308, 3.42, 12.834], [2.714, 2.022, 12.28], [1.22, 8.806, 6.735], [9.622, 2.999, 12.461], [5.106, 5.106, 10.591], [9.922, 4.499, 5.998], [8.8, 5.603, 5.603], [1.813, 5.718, 7.846], [5.887, 7.891, 8.55], [8.004, 8.723, 11.881], [9.013, 7.82, 12.688], [5.217, 7.155, 11.916], [4.932, 5.23, 8.001], [3.539, 5.602, 5.78], [2.09, 10.136, 10.38], [1.541, 1.505, 13.242], [0.9, 5.006, 5.482], [4.611, 9.525, 10.365], [0.859, 9.269, 9.816], [7.852, 8.077, 10.311], [5.721, 6.436, 14.398], [4.967, 3.49, 6.087], [1.839, 7.519, 5.992], [0.655, 7.991, 10.798], [8.409, 1.913, 5.964], [7.998, 6.759, 7.839], [3.024, 1.074, 8.326], [6.444, 4.466, 21.739], [7.556, 2.716, 21.449], [4.9, 9.78, 19.177], [10.278, 9.714, 21.251], [0.4, 3.999, 12.539], [7.887, 0.967, 23.263], [9.788, 1.967, 11.225], [5.078, 0.963, 23.215], [10.276, 2.709, 21.247], [3.78, 9.713, 22.838], [0.684, 0.878, 15.794], [2.308, 9.712, 21.446], [7.558, 9.718, 21.45], [2.184, 7.723, 17.542], [1.193, 0.963, 21.728], [1.306, 2.755, 17.631], [1.194, 7.963, 21.731], [2.636, 7.964, 23.261], [2.635, 0.966, 23.254], [9.032, 2.713, 22.836], [1.194, 4.462, 21.729], [2.016, 4.823, 13.528], [8.147, 4.598, 15.881], [5.495, 4.501, 16.209], [6.445, 7.967, 21.737], [5.997, 6.525, 17.327], [10.23, 5.99, 19.078], [6.213, 4.824, 19.439], [5.028, 9.716, 21.255], [4.925, 6.359, 19.154], [2.199, 4.393, 16.809], [9.032, 9.716, 22.838], [7.889, 4.464, 23.265], [10.512, 2.729, 19.161], [10.33, 0.964, 23.208], [5.079, 4.465, 23.214], [2.307, 6.213, 21.447], [6.442, 0.966, 21.738], [0.664, 7.851, 19.449], [9.219, 1.187, 18.832], [3.781, 6.212, 22.839], [3.778, 2.713, 22.838], [10.438, -0.636, 19.157], [10.275, 6.212, 21.247], [5.078, 7.963, 23.211], [3.614, 8.076, 19.005], [2.635, 4.463, 23.26], [1.317, 9.646, 17.72], [3.853, 7.733, 16.331], [9.034, 6.214, 22.839], [7.888, 7.97, 23.265], [1.054, 0.977, 19.654], [2.388, 0.951, 17.096], [9.092, 4.116, 18.662], [5.027, 6.214, 21.254], [10.33, 4.461, 23.204], [5.027, 2.714, 21.256], [2.307, 2.715, 21.443], [10.33, 7.959, 23.207], [5.688, 2.246, 14.991], [3.527, 5.626, 17.83], [6.225, 7.981, 19.533], [3.661, 2.736, 16.754], [7.332, 8.087, 17.505], [0.989, 4.501, 19.654], [7.556, 6.217, 21.454], [7.498, 0.872, 17.921], [7.385, 4.761, 17.681], [7.732, 8.413, 15.649], [8.874, 9.335, 17.995], [3.539, 0.03, 15.738], [8.5, 6.522, 18.174], [6.971, 4.198, 14.155], [8.035, 0.631, 16.008], [6.421, 2.589, 17.5], [6.383, 0.662, 19.618], [6.134, -0.072, 14.95], [0.578, 2.109, 14.574], [0.894, 6.513, 13.198], [0.954, 6.044, 17.415], [6.095, 9.804, 17.437], [2.809, 8.814, 12.4], [1.24, 3.69, 15.101], [9.874, 9.466, 15.514], [4.662, 6.137, 15.994], [4.593, 8.741, 14.096], [3.571, 0.514, 18.591], [1.768, 7.484, 12.07], [3.195, 8.909, 15.146], [1.563, 8.383, 15.55], [3.144, 5.375, 15.205], [9.652, 5.94, 11.494]]}, "run_times": ["melt and quench of 2 cells with the learned potential PET-MAD, 64 runs (164 atoms): 2,289 to 4,539 s each on 4 vCPUs (AMD EPYC, Intel Xeon).", "r²SCAN relaxation, 128 runs (164 atoms): 127 to 995 s each on 16 vCPUs (AMD EPYC, Intel Xeon).", "HSE06 single point, 4 runs (164 atoms): 463 to 758 s each on 16 vCPUs (AMD EPYC)."]}